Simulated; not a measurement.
{"material": "amorphous Al₆₈Mg₃₂ oxynitride with 17% N", "nominal_atomic_percent": {"Al": 30.42, "Mg": 14.32, "N": 9.39, "O": 45.86}, "how_its_cells_were_made": "The learned potential PET-MAD-S 1.6 cooled 6 melts of about 98 atoms (starting temperature 3400 to 4000 K) at 76 to 87 K/ps, with its pressure corrected to DFT's, to 45% of their starting temperature, and then to 300 K in a few ps. VASP, in r²SCAN+rVV10 without spin, then relaxed each glass's atoms and volume at 0 K. Springs kept the hot anions from pairing. So fast a quench leaves more disorder than a real glass has, and the composition may really crystallise or unmix.", "cell": "Number 1 of 6. One cell's values scatter about the glass's.", "atoms_in_the_cell": {"Al": 29, "Mg": 14, "N": 9, "O": 44}, "structure": {"method": "A learned potential's quench, last relaxed in r²SCAN+rVV10 by our DFT code.", "cubic_cell_side_angstrom": 10.348, "positions_angstrom": {"Al": [[4.28, 7.86, 2.59], [1.88, 3.36, 7.34], [7.02, 6.06, 8.19], [3.45, 9.74, 8.4], [9.56, 9.59, 4.37], [0.65, 8.71, 9.36], [8.22, 4.86, 5.93], [0.35, 0.38, 6.56], [3.13, 2.49, 4.6], [8.6, 5.84, 1.36], [9.61, 3.08, 0.49], [7.16, 7.77, 5.56], [8.2, 8.42, 10.02], [8.65, 3.94, 3.49], [3.75, 4.73, 2.56], [4.04, 9.6, 5.28], [1.62, 8.16, 4.58], [4.73, 2.47, 7.93], [2.08, 6.5, 0.79], [7.69, 1.29, 2.7], [4.67, 2.3, 1.91], [6.44, 5.74, 3.32], [5.85, 3.09, 4.72], [1.73, 6.3, 7.15], [7.56, 2.88, 8.32], [0.48, 1.77, 2.32], [7.28, 8.54, 2.47], [4.61, 7.72, 7.12], [1.95, 0.76, 0.49]], "Mg": [[10.12, 6.21, 4.39], [6.16, 10.09, 7.9], [2.69, 0.16, 3.11], [3.94, 5.22, 8.74], [2.33, 3.83, 0.29], [7.74, 0.75, 5.65], [9.5, 8.04, 7.02], [5.73, 0.05, 0.6], [8.79, 0.49, 9.0], [6.05, 4.26, 0.24], [9.81, 5.52, 8.7], [10.05, 8.78, 1.72], [0.47, 2.67, 5.2], [5.17, 7.58, 0.08]], "N": [[0.99, 2.35, 0.58], [5.62, 8.79, 1.76], [4.39, 3.23, 3.5], [8.24, 7.58, 1.23], [7.06, 4.48, 4.5], [8.41, 9.96, 2.94], [3.25, 8.64, 3.9], [8.0, 4.56, 7.71], [9.1, 2.54, 2.33]], "O": [[6.92, 7.38, 3.86], [3.22, 9.05, 6.79], [0.67, 7.37, 8.13], [0.86, 9.53, 5.39], [4.28, 3.81, 1.0], [4.52, 0.77, 8.36], [1.6, 2.02, 3.64], [1.33, 6.71, 5.48], [7.09, 9.74, 9.58], [2.3, 3.53, 5.66], [0.09, 8.11, 3.59], [3.51, 7.4, 1.08], [8.65, 2.33, 9.6], [8.3, 7.26, 8.64], [3.26, 3.33, 8.44], [2.36, 5.53, 9.74], [5.16, 2.81, 6.29], [2.16, 5.16, 2.02], [8.66, 6.61, 5.82], [6.28, 1.65, 1.58], [4.72, 6.11, 3.08], [3.49, 6.37, 7.26], [3.58, 0.99, 1.32], [6.19, 6.86, 6.83], [7.0, 5.06, 1.75], [2.08, 9.92, 9.49], [9.63, 1.0, 5.23], [1.0, 1.86, 7.12], [9.36, 5.41, 2.85], [9.61, 9.5, 10.21], [8.33, 9.12, 5.72], [5.96, 3.06, 9.05], [7.48, 1.25, 7.5], [0.91, 4.78, 7.58], [9.58, 4.1, 5.04], [4.73, 8.54, 8.74], [5.74, 5.89, 9.43], [0.84, 7.67, 0.48], [10.07, 9.78, 7.86], [9.4, 4.82, 0.15], [3.68, 0.84, 4.76], [5.63, 9.08, 6.01], [1.07, 0.07, 1.93], [6.89, 1.73, 4.24]]}}, "density": {"method": "The volume that VASP's r²SCAN+rVV10 gave after the learned potential's quench.", "known_error": "It was 4% from the measured density (root mean square) in 45 oxide glasses and dense films.", "g_per_cm3": 2.93}, "thermal_conductivity": {"method": "Calculated by the harmonic theory of Allen and Feldman, in r²SCAN+rVV10 without spin, by our plane-wave PAW DFT code. That relaxed the cell's atoms again at its volume, to 0.003 eV/Å, and found its force constants by perturbation theory, at 500 eV and Γ. They were interpolated to 4×4×4 wavevectors, with the long-ranged forces of the Born charges. A mode's diffusivity sums its couplings to the others by the heat flux, and we gave that sum's delta function a Gaussian's standard deviation of 1.5 meV, which is four spacings of the lower half of the modes. The modes have Bose–Einstein statistics, and the structure is frozen at every temperature. Anharmonicity, the long free paths of sound waves, any electrons' heat and a film's interfaces are left out.", "known_error": "It usually reads low, and it failed its check on films. For about 55 bulk oxide glasses at room temperature, it gave a median 0.8 of the measured value, and 0.65 to 1.1 for eight in ten. About a quarter of those were measured as diffusivities, which we multiplied by our own heat capacities. For 19 oxide and nitride films the median was 0.8 too, but that range was 0.5 to 1.6, and it predicted the changes between one laboratory's films no better than assuming none. In–Zn and In–Ga–Zn oxides read 0.45 to 0.75, and no oxide of Hf or Zr could be checked. Other temperatures are nearly unchecked, and the cold values can be much lower still, as Si₃N₄'s was at 100 K.", "cautions": ["Some of these results are doubtful; see the notes after them."], "at_300_k_w_per_m_k": 1.38, "along_x_y_and_z_at_300_k_w_per_m_k": [1.36, 1.47, 1.33], "by_temperature_w_per_m_k": {"100 K": 0.552, "150 K": 0.864, "200 K": 1.1, "250 K": 1.26, "300 K": 1.38, "400 K": 1.54, "500 K": 1.62, "600 K": 1.67}, "notes_on_the_results": {"cautions": ["In this cell, halving or doubling the Gaussian changes the value at 100 K by 10%."]}}, "dielectric_response": {"method": "Perturbation theory in r²SCAN+rVV10 by our DFT code, on a shifted 2×2×2 mesh, with the ions' part from the harmonic modes at Γ. One soft mode can dominate that part in a cell.", "known_error": "These weren't themselves checked against measurements. In 356 oxide cells both constants were a median 2% above those of a method in VASP, whose static constant erred by about 25% against measured oxides. That one was 1.6 to 1.8 times too high for five of nine films with much La or Zr, and only 0.4 to 0.6 of the four highest measured constants, those of Nb₂O₅, SrTa₂O₆, LaLuO₃ and a bismuth borate.", "electronic_dielectric_constant": 2.97, "static_dielectric_constant": 8.21, "mean_born_charges_e": {"Al": 2.55, "Mg": 1.99, "N": -2.14, "O": -1.88}}, "run_times": ["r²SCAN+rVV10 relaxation, perturbation theory with a field and Allen–Feldman sums in our DFT code (96 atoms): 383 s on 16 vCPUs (AMD EPYC)."]}